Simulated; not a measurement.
{"material": "amorphous Hf₅₄Sc₄₆ oxide", "nominal_atomic_percent": {"Hf": 19.49, "O": 63.9, "Sc": 16.61}, "how_its_cells_were_made": "The learned potential PET-MAD-S 1.6 cooled 6 melts of about 97 atoms (starting temperature 4100 to 4500 K) at 89 to 290 K/ps, with its pressure corrected to DFT's, to 45% of their starting temperature, and then to 300 K in a few ps. VASP, in r²SCAN+rVV10 without spin, then relaxed each glass's atoms and volume at 0 K. Springs kept the hot anions from pairing. So fast a quench leaves more disorder than a real glass has, and the composition may really crystallise or unmix.", "cell": "Number 5 of 6. One cell's values scatter about the glass's.", "atoms_in_the_cell": {"Hf": 19, "O": 62, "Sc": 16}, "structure": {"method": "A learned potential's quench, last relaxed in r²SCAN+rVV10 by our DFT code.", "cubic_cell_side_angstrom": 10.504, "positions_angstrom": {"Hf": [[4.0, 8.24, 7.65], [1.13, 1.49, 9.44], [3.6, 9.71, 0.31], [4.78, 5.66, 9.47], [9.56, 6.68, 2.04], [10.45, 4.52, 7.59], [1.84, 7.06, 5.45], [3.14, 0.87, 6.22], [1.18, 7.61, 10.07], [8.49, 1.69, 7.44], [1.3, 9.64, 3.04], [7.44, 4.09, 10.37], [8.48, 9.61, 3.25], [8.77, 6.92, 5.42], [6.25, 9.65, 5.68], [9.96, 1.86, 1.85], [6.98, 4.77, 7.35], [2.75, 6.58, 2.18], [0.4, 9.69, 7.05]], "O": [[10.22, 8.3, 3.16], [5.84, 5.46, 0.69], [4.97, 5.41, 7.48], [2.93, 0.06, 2.15], [8.39, 2.67, 0.88], [9.33, 2.7, 3.57], [4.96, 7.76, 9.44], [4.55, 6.01, 2.97], [8.66, 3.66, 8.6], [10.0, 0.68, 8.6], [7.05, 5.91, 9.07], [1.81, 0.57, 7.7], [1.63, 0.02, 4.95], [4.05, 2.62, 3.12], [2.62, 8.2, 3.74], [5.65, 0.38, 2.26], [9.86, 3.21, 6.2], [7.04, 5.67, 5.46], [5.47, 8.27, 4.39], [10.15, 0.32, 3.32], [2.94, 4.34, 1.67], [4.68, 8.4, 1.48], [9.18, 5.72, 3.87], [8.01, 8.65, 5.08], [1.29, 2.31, 3.07], [6.12, 3.58, 8.85], [9.67, 0.55, 6.13], [7.09, 0.34, 7.08], [6.15, 8.25, 7.15], [7.7, 0.73, 9.42], [6.57, 3.55, 3.36], [0.33, 5.88, 9.24], [7.6, 8.52, 9.9], [3.51, 4.05, 9.34], [4.51, 10.08, 7.25], [1.19, 3.33, 8.58], [1.97, 8.42, 1.29], [8.9, 5.97, 7.23], [0.42, 0.34, 0.57], [8.44, 0.13, 1.48], [5.24, 0.17, 10.0], [1.84, 5.76, 3.83], [4.06, 4.46, 5.2], [2.99, 1.27, 10.29], [5.72, 2.84, 0.65], [10.5, 7.86, 5.87], [4.1, 2.26, 7.37], [2.15, 8.65, 6.8], [7.3, 3.05, 6.27], [9.88, 7.99, 0.44], [2.92, 6.34, 10.35], [0.86, 6.04, 1.32], [3.74, 7.03, 6.06], [8.54, 5.69, 0.59], [10.26, 8.56, 8.62], [2.6, 8.9, 9.29], [2.15, 2.64, 5.64], [0.84, 2.84, 0.58], [1.53, 5.37, 6.62], [7.75, 7.9, 2.26], [7.29, 0.39, 4.28], [4.65, 0.36, 4.83]], "Sc": [[1.71, 4.59, 10.39], [6.78, 1.09, 0.74], [8.14, 3.89, 4.52], [2.69, 2.13, 1.71], [0.25, 1.79, 4.87], [3.27, 4.06, 6.98], [6.44, 9.71, 8.68], [4.63, 2.28, 9.3], [5.13, 6.22, 4.9], [9.25, 9.92, 10.15], [5.06, 4.2, 2.17], [8.83, 6.91, 9.3], [4.46, 9.45, 3.23], [5.79, 1.69, 3.76], [2.59, 3.84, 4.01], [6.41, 7.53, 0.82]]}}, "density": {"method": "The volume that VASP's r²SCAN+rVV10 gave after the learned potential's quench.", "known_error": "It was 4% from the measured density (root mean square) in 45 oxide glasses and dense films.", "g_per_cm3": 7.31}, "thermal_conductivity": {"method": "Calculated by the harmonic theory of Allen and Feldman, in r²SCAN+rVV10 without spin, by our plane-wave PAW DFT code. That relaxed the cell's atoms again at its volume, to 0.003 eV/Å, and found its force constants by perturbation theory, at 500 eV and Γ. They were interpolated to 4×4×4 wavevectors, with the long-ranged forces of the Born charges. A mode's diffusivity sums its couplings to the others by the heat flux, and we gave that sum's delta function a Gaussian's standard deviation of 1.2 meV, which is four spacings of the lower half of the modes. The modes have Bose–Einstein statistics, and the structure is frozen at every temperature. Anharmonicity, the long free paths of sound waves, any electrons' heat and a film's interfaces are left out.", "known_error": "It usually reads low, and it failed its check on films. For about 55 bulk oxide glasses at room temperature, it gave a median 0.8 of the measured value, and 0.65 to 1.1 for eight in ten. About a quarter of those were measured as diffusivities, which we multiplied by our own heat capacities. For 19 oxide and nitride films the median was 0.8 too, but that range was 0.5 to 1.6, and it predicted the changes between one laboratory's films no better than assuming none. In–Zn and In–Ga–Zn oxides read 0.45 to 0.75, and no oxide of Hf or Zr could be checked. Other temperatures are nearly unchecked, and the cold values can be much lower still, as Si₃N₄'s was at 100 K.", "at_300_k_w_per_m_k": 0.932, "along_x_y_and_z_at_300_k_w_per_m_k": [0.952, 0.89, 0.954], "by_temperature_w_per_m_k": {"100 K": 0.435, "150 K": 0.624, "200 K": 0.764, "250 K": 0.863, "300 K": 0.932, "400 K": 1.02, "500 K": 1.06, "600 K": 1.09}}, "dielectric_response": {"method": "Perturbation theory in r²SCAN+rVV10 by our DFT code, on a shifted 2×2×2 mesh, with the ions' part from the harmonic modes at Γ. One soft mode can dominate that part in a cell.", "known_error": "These weren't themselves checked against measurements. In 356 oxide cells both constants were a median 2% above those of a method in VASP, whose static constant erred by about 25% against measured oxides. That one was 1.6 to 1.8 times too high for five of nine films with much La or Zr, and only 0.4 to 0.6 of the four highest measured constants, those of Nb₂O₅, SrTa₂O₆, LaLuO₃ and a bismuth borate.", "electronic_dielectric_constant": 4.44, "static_dielectric_constant": 20.2, "mean_born_charges_e": {"Hf": 4.97, "O": -2.5, "Sc": 3.79}}, "notes_on_the_results": {"remarks": ["2 of the 6 melts showed Bragg peaks at first, and ended amorphous only when cooled again, faster."]}, "run_times": ["r²SCAN+rVV10 relaxation, perturbation theory with a field and Allen–Feldman sums in our DFT code (97 atoms): 649 s on 16 vCPUs (AMD EPYC)."]}